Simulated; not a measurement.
{"formula": "U2Fe3Ge", "space_group": "P6_3/mmc", "property": "surface energy and work function", "of": {"face": "(1 0 -1 1)", "termination": "half a plane of Ge, with UFe at 0.35 Å beneath it as cut"}, "method": {"name": "r²SCAN on a slab", "program": "dft", "known_error": "In our r²SCAN tests on four faces of Fe and Ni, work functions were 0.25 to 1.0 eV too low, and Fe's mean surface energy matched measurement; other magnets' are untested."}, "notes": ["The slab was started in the crystal's magnetic order, and no other was tried at the face.", "Its f electrons can settle in other orbitals than the crystal's, which isn't checked directly. In our tests that moved a metal's surface energy by about 0.1 J/m², and made an oxide's far too high.", "The surface stress is rough: in our test on one face of a metal, it went from 0.8 to 1.9 N/m with the mesh and the thickness.", "The moments are sizes, for each element's outermost atoms, however deep those lie. Each is within a sphere whose radius is about 0.4 of its atom's shortest bond, so a change in that bond at the face changes the value by that alone.", "The cut leaves half of one plane on each side, and a face that ends in a whole plane can have very different values.", "The cut breaks 25.1 U–Fe (2.92 Å), 10.5 Fe–Ge (2.54 Å), 10.5 U–Ge (3.07 Å), 10.5 U–U (2.68 to 3.29 Å) and 8.4 Fe–Fe (2.68 Å) bonds per nm², for the two new faces together.", "The slab is bare and stoichiometric. A learned potential (PET-OMat) chose its cut and starting positions, from which r²SCAN relaxed it, with its middle held. A reconstruction may have been missed, and no other thickness was tried.", "The values leave out spin–orbit coupling.", "The remaining notes are on the crystal's structure and ground state.", "r²SCAN puts the magnetic metals Cr, Fe and Co too low in energy beside many of their compounds, so one that has been made can seem unstable, most of all where that element is among its competing phases.", "A partly filled 5f shell has several states in r²SCAN, and a calculation can end in one that is up to 0.1 eV per atom above the lowest, with another gap and another ranking of the magnetic orders. In our tests, r²SCAN's volumes for metals with moments on uranium ran from 4% too small to 7% too large.", "DFT can miss strong correlation in the 5f bands of uranium, so the real states at the Fermi level may be quite different.", "r²SCAN can give a metal moments that are too large, or that the real one lacks, and can choose the wrong order."], "caution": "Some of these results are doubtful; see the notes after them.", "structure": {"cell": {"a": 5.193, "c": 8.04}, "sites": [["U", "4f", "1/3", "2/3", 0.0836], ["Fe", "6h", 0.8282, 0.6564, 0.25], ["Ge", "2a", 0, 0, 0]], "relaxed_in": "r²SCAN", "starting_structure": "a calculated one from the Materials Project", "slab": {"atoms": 72, "thickness_A": 11.8, "surface_cell": {"a": 9.57, "b": 10.39, "gamma": 105.7}}}, "values": {"surface_energy_J_per_m2": 1.75, "work_function_eV": 3.01, "tensile_surface_stress_averaged_over_directions_N_per_m": 1.6, "outer_atoms_move_out_from_slab_middle_A": {"Ge": -0.03}, "moment_within_spheres_of_topmost_atoms_μB": {"U": 2.68, "Fe": {"least": 1.27, "greatest": 1.57}}, "their_moment_within_spheres_in_the_crystal_μB": {"U": 1.77, "Fe": 2.33}}, "ground_state": {"method": "r²SCAN", "program": "dft", "energy_above_hull_meV_per_atom": 11, "magnetic_order": "ferrimagnetic"}, "notes_on_the_results": {"notes": ["Relaxing forms new U–Fe bonds of 2.17 Å in place of severed ones.", "It moves Fe atoms by up to 1.2 Å, so the values are of a face that has rearranged, and may no longer end as it was cut.", "Another cut of this face gives 1.84 J/m², as the mean of its two sides.", "Another cut of this face gives 1.8 J/m², as the mean of its two sides.", "Another cut of this face gives 1.75 J/m², as the mean of its two sides.", "The remaining notes are on the crystal's structure and ground state.", "The ground state's moments on uranium are the spins alone, without the orbital moments that spin–orbit coupling brings. The real moments on uranium, and their order, may be quite different, and in many such metals they vanish."]}, "run_times": {"this_property": ["The learned potential PET-OMat, first guess at the structure, which DFT may not use (12 atoms): 9 s on 4 vCPUs (Intel Xeon).", "The learned potential PET-OMat, screening and relaxations of candidate slabs, 3 runs (at most 96 atoms): from 3.9 min (1 face) to 12 min (12 faces) on 16 vCPUs (AMD EPYC), summing to 21 min.", "r²SCAN relaxation in a fixed cell, 5 runs (spin-polarised, cell with vacuum): from 91 s (24 atoms, 49 k-points, 7 steps) to 69 min (72 atoms, 16 k-points, 15 steps) on 16 vCPUs (Intel Xeon), summing to 1.7 h.", "r²SCAN relaxation in a fixed cell (72 atoms, 16 k-points, spin-polarised, cell with vacuum, 17 steps): 80 s on one H100 GPU.", "r²SCAN relaxation in a fixed cell (72 atoms, 16 k-points, spin-polarised, cell with vacuum, 21 steps): 59 min on 32 vCPUs (Intel Xeon).", "r²SCAN single point, 2 runs (spin-polarised): 1.7 min (12 atoms, 1,089 k-points) and 11 min (24 atoms, 121 k-points, cell with vacuum) on 4 vCPUs (Intel Xeon).", "r²SCAN single point, 6 runs (spin-polarised): from 83 s (12 atoms, 1,155 k-points) to 30 min (72 atoms, 36 k-points, cell with vacuum) on 16 vCPUs, summing to 57 min.", "r²SCAN single point, 2 runs (spin-polarised): 13 s (24 atoms, 612 k-points) and 31 s (72 atoms, 36 k-points, cell with vacuum) on one H100 GPU.", "r²SCAN single point (72 atoms, 36 k-points, spin-polarised, cell with vacuum): 17 min on 32 vCPUs (Intel Xeon).", "Together these used 90 vCPU-hours and 2.1 min of an H100.", "These runs were for 7 cuts of its faces together."]}}